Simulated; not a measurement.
{"formula": "La3Cu2Zn2As4", "space_group": "P-3m1", "property": "plasma frequency and Fermi velocity", "method": {"name": "r²SCAN", "program": "The DFT code and BoltzTraP2 26.3.1", "known_error": "In our tests on 28 metals, its plasma frequencies missed the measured ones by 13% in the median and were mostly too high, most of all in the magnets Fe and FeSn, at 1.7 and 2.6 times the measured."}, "notes": ["BoltzTraP2 interpolated the bands from 288 irreducible k-points. The sums over the Fermi surface are at 300 K, without spin–orbit coupling. The plasma frequency is Drude's, unscreened. All electrons are taken to have one mean free path λ, which isn't calculated. Correlations that make electrons heavier are left out."], "values": {"plasma_frequency_eV": 2.98, "rms_fermi_velocity_1e5_m_per_s": 3.18, "resistivity_times_mean_free_path_1e-16_ohm_m2": 19.7, "lowest_plasma_frequency_eV": 1.99, "highest_plasma_frequency_eV": 3.36, "resistivity_times_mean_free_path_along_best_axis_1e-16_ohm_m2": 16.3, "resistivity_times_mean_free_path_along_worst_axis_1e-16_ohm_m2": 33.5}, "structure": {"cell": {"a": 4.169, "c": 15.781}, "sites": [["La", "1a", 0, 0, 0], ["La", "2c", 0, 0, 0.2705], ["Cu", "2d", "1/3", "2/3", 0.1358], ["Zn", "2d", "1/3", "2/3", 0.5614], ["As", "2d", "1/3", "2/3", 0.397], ["As", "2d", "1/3", "2/3", 0.8621]], "relaxed_in": "r²SCAN", "starting_structure": "a calculated one from the Alexandria database"}, "ground_state": {"method": "r²SCAN", "program": "dft", "energy_above_hull_meV_per_atom": 132, "magnetic_order": "none"}, "notes_on_the_results": {"notes": ["The plasma frequency is 3.36 eV in the ab plane and 1.99 along c, with a root mean square of 2.98. On their own k-mesh, these sums have 0.72 states per eV and atom at the Fermi level.", "The resistivity times λ is 16.3 × 10⁻¹⁶ Ω m² in the ab plane and 33.5 along c, with a harmonic mean of 19.7."]}, "run_times": {"this_property": ["r²SCAN single point with band energies (11 atoms, 225 k-points, bands at 42 k-points): 12 s on 4 vCPUs (AMD EPYC).", "r²SCAN single point with band energies, 4 runs (11 atoms, 225 k-points): from 23 s (bands at 288 k-points) to 44 s (bands at 101 k-points) on 16 vCPUs (Intel Xeon), summing to 2.1 min.", "BoltzTraP2, band interpolation and Boltzmann transport, 3 runs (11 atoms, 3 bands): from 5 s (42 irreducible k-points) to 6 s (288 irreducible k-points) on 4 vCPUs (Intel Xeon), summing to 16 s.", "Together these used 35 vCPU-minutes."]}}